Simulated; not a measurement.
{"formula": "KAg3VSe4", "space_group": "P-43m", "property": "band gap", "method": {"name": "HSE06, without phonons or spin–orbit coupling", "program": "dft", "known_error": "In our tests on 44 magnetic insulators of 3d metals, HSE06 missed the measured gap, mostly an edge of absorption, by 0.7 eV on average, and was usually too wide."}, "notes": ["Whether the gap is direct is judged in the zone of the magnetic cell, which is twice as large as the crystal's primitive cell and folds its bands.", "HSE06 can open a false gap in a magnetic chalcogenide, pnictide or intermetallic compound of V, Cr, Fe, Co or Ni that is really a metal, or make a real gap far too wide: in one of our tests three times the measured one.", "The remaining notes are on the crystal's structure and ground state.", "r²SCAN+rVV10 can give a metal moments that are too large, or that the real one lacks, and can choose the wrong order."], "caution": "The crystal's structure or ground state is in some doubt; see the notes after the results.", "structure": {"cell": {"a": 6.332}, "sites": [["K", "1a", 0, 0, 0], ["Ag", "3c", 0, 0.5, 0.5], ["V", "1b", 0.5, 0.5, 0.5], ["Se", "4e", 0.2828, 0.2828, 0.2828]], "relaxed_in": "r²SCAN+rVV10", "starting_structure": "a calculated one from the Open Quantum Materials Database"}, "values": {"band_gap_eV": 1.31, "gap_type": "indirect", "least_direct_gap_eV": 1.61}, "ground_state": {"method": "r²SCAN+rVV10", "program": "dft", "energy_above_hull_meV_per_atom": 90, "band_gap_eV": 0.0, "magnetic_order": "antiferromagnetic", "kind_of_order_is_decided_in_this_method": false}, "notes_on_the_results": {"notes": ["The structure was relaxed as a metal's, since r²SCAN+rVV10 leaves it no gap.", "The remaining notes are on the crystal's structure and ground state.", "The magnetic order is undecided, since the lowest states are too close to rank with confidence.", "The V ions lie on a symmetry axis and, by a rough count from the net moment, may have their d level partly filled. Uniform strains that split it led to no clearly lower state, but no run started from a Jahn–Teller distortion that alternates from ion to ion. So r²SCAN+rVV10 could have missed a gap that needs such a distortion, or an order of the orbitals or charges.", "In its magnetic order, a distortion strains the crystal by up to 2.1%, which is averaged out in the structure that is given.", "The ground state's bands, in r²SCAN+rVV10, touch or overlap only slightly, and that functional can close a real gap."]}, "run_times": {"this_property": ["HSE06 single point with band energies (18 atoms, 75 k-points, bands at 5 k-points, spin-polarised): 96 s on 32 vCPUs (Intel Xeon)."]}}